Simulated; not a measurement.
{"formula": "LaScRuO6", "space_group": "P312", "property": "orbital make-up of the electronic states", "method": {"name": "r²SCAN, with Löwdin's projections of the states", "program": "our DFT code", "known_error": "In our tests on 61 crystals, our DFT code and VASP agreed within 0.05 eV on a centre and 1 point on a share nine times in ten, but another choice of orbitals often changes a share by 10 to 60% of itself, and typically moves a centre by 0.1 eV, or by 0.3 for an early metal's d and 0.7 for a metal's p."}, "notes": ["Our DFT code projects the states on free atoms' orbitals, made orthogonal by Löwdin's method, and our own script averages over energy, so counts and shares are approximate.", "A shell's centre is the mean energy of the middle 80% of its filled states, over all its element's atoms, and its marks are the means around their 10% and 90% points. Its count includes its share of the bonds, so a formally empty shell has one too.", "What a shell has below the lowest energy that is counted, as in the 2s bands of N, O and F, is left out, so its count can be short.", "Energies are from the Fermi level, and states are counted down to −12 eV. A shell may have gaps between its marks, so its centre is a mean and needn't be a level. Weight in a distant band can pull a mark far out, and the centre too.", "Densities of states are of both spins, and are converged to about 5%, except beside narrow peaks and in dips. Those at the Fermi level are averaged over about 0.1 eV, so beside a steep edge they take in its tail.", "The rest of the states lies in shells that aren't named, such as most elements' outer s, or in no orbital, as between the atoms. Most metals' empty p shells aren't projected on, so their neighbours' counts and shares take in part of that weight.", "The d shells of La and Sc are wide enough to take in part of the neighbours' states, so their weight in the filled states and at the Fermi level can be too high.", "The f shell of La is empty in the free atom, so its count is mixed in from other states, and its weight in the filled states and at the Fermi level depends much on the projection.", "The remaining notes are on the crystal's structure and ground state.", "Without a U, r²SCAN can turn an insulating oxide or halide with moments into a metal.", "r²SCAN can give a metal moments that are too large, or that the real one lacks, and can choose the wrong order."], "caution": "The crystal's structure or ground state is in some doubt; see the notes after the results.", "structure": {"cell": {"a": 5.275, "c": 5.131}, "sites": [["La", "1a", 0, 0, 0], ["Sc", "1d", "1/3", "2/3", 0.5], ["Ru", "1f", "2/3", "1/3", 0.5], ["O", "6l", 0.3784, 0.0246, 0.7118]], "relaxed_in": "r²SCAN", "starting_structure": "a calculated one from the Alexandria database"}, "values": {"filled_shells": {"La 5d": {"electrons_per_atom": 1.0, "centre_eV": -3.18, "lower_mark_eV": -5.7, "upper_mark_eV": -1.1}, "La 4f": {"electrons_per_atom": 0.2, "centre_eV": -2.2, "lower_mark_eV": -4.5, "upper_mark_eV": -0.9}, "Sc 3d": {"electrons_per_atom": 1.2, "centre_eV": -3.1, "lower_mark_eV": -5.3, "upper_mark_eV": -1.4}, "Ru 4d": {"electrons_per_atom": 5.4, "centre_eV": -4.83, "lower_mark_eV": -5.9, "upper_mark_eV": -0.5}, "O 2p": {"electrons_per_atom": 4.8, "centre_eV": -2.66, "lower_mark_eV": -5.3, "upper_mark_eV": -1.1}}, "states_at_the_fermi_level_per_eV_per_atom": 0.42, "mean_states_per_eV_per_atom_in_ranges_from_the_fermi_level": {"−1.5 to 0 eV": 0.58, "−0.3 to 0 eV": 0.51, "0 to 0.3 eV": 0.36, "0 to 1.5 eV": 0.29}, "shares_at_the_fermi_level_percent": {"O 2p": 56, "Ru 4d": 37, "La 5d": 2, "Sc 3d": 1, "La 4f": 1, "the rest": 3}, "states_at_the_fermi_level_per_eV_per_atom_of_its_element": {"La 5d": 0.061, "La 4f": 0.046, "Sc 3d": 0.052, "Ru 4d": 1.4, "O 2p": 0.36}}, "ground_state": {"method": "r²SCAN", "program": "our DFT code", "energy_above_hull_meV_per_atom": 78, "magnetic_order": "ferromagnetic"}, "notes_on_the_results": {"notes": ["Within 1.5 eV of the Fermi level the density of states, per eV and atom and averaged over about 0.1 eV, is highest (1.43) at the lower end of that range. Unaveraged, it is under 0.002, as in a gap or a very light band, from about +0.33 to +0.78 eV.", "The remaining notes are on the crystal's structure and ground state.", "The Ru ions lie on a symmetry axis and, by a rough count from the net moment, may have their d level partly filled. Uniform strains that split it led to no clearly lower state, but no run started from a Jahn–Teller distortion that alternates from ion to ion. So r²SCAN could have missed a gap that needs such a distortion, or an order of the orbitals or charges.", "The ground state leaves out spin–orbit coupling, which is strong on Ru, and can change or remove the moments, and with them the order and any gap."]}, "run_times": {"this_property": ["Our DFT code, r²SCAN single point with density of states (9 atoms, 448 k-points, 2,925-point k-mesh for the density of states, spin-polarised): 48 s on 16 vCPUs (AMD EPYC)."]}}